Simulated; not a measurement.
{"formula": "RuSn2", "space_group": "I4/mcm", "property": "surface energy and work function", "of": {"face": "(1 0 1)", "termination": "Sn, with Ru at 0.37 Å beneath it as cut"}, "method": {"name": "r²SCAN on a slab", "program": "dft", "known_error": "In our r²SCAN tests, work functions were 0.2 eV too low on average and up to 0.7 (37 faces of 16 crystals), and five elements' mean surface energies within 21% of measurement; compounds' are untested."}, "notes": ["The surface stress is rough: in our test on one face of a metal, it went from 0.8 to 1.9 N/m with the mesh and the thickness.", "The cut breaks 32.8 Sn–Sn (2.94 to 3.56 Å), 14.6 Ru–Sn (2.79 Å) and 3.6 Ru–Ru (2.89 Å) bonds per nm², for the two new faces together.", "The slab is bare and stoichiometric. A learned potential (PET-OMat) chose its cut and starting positions, from which r²SCAN relaxed it. A reconstruction may have been missed, and no other thickness was tried.", "The values leave out spin–orbit coupling."], "values": {"surface_energy_J_per_m2": 0.99, "work_function_eV": 4.5, "tensile_surface_stress_averaged_over_directions_N_per_m": 1.6, "outer_atoms_move_out_from_slab_middle_A": {"Sn": -0.06}}, "structure": {"cell": {"a": 6.378, "c": 5.774}, "sites": [["Ru", "4a", 0, 0, 0.25], ["Sn", "8h", 0.1632, 0.6632, 0]], "relaxed_in": "r²SCAN", "starting_structure": "a calculated one from the Materials Project", "slab": {"atoms": 24, "thickness_A": 17.1, "surface_cell": {"a": 5.35, "b": 5.35, "gamma": 106.9}}}, "ground_state": {"method": "r²SCAN", "program": "dft", "energy_above_hull_meV_per_atom": 68, "magnetic_order": "none"}, "run_times": {"this_property": ["The learned potential PET-OMat, first guess at the structure, which DFT may not use (6 atoms): 7 s on 4 vCPUs (Intel Xeon).", "The learned potential PET-OMat, screening and relaxations of candidate slabs, 3 runs (at most 112 atoms): from 29 s (1 face) to 2.7 min (13 faces) on 16 vCPUs (AMD EPYC), summing to 4.0 min.", "r²SCAN relaxation in a fixed cell, 4 runs (cell with vacuum): from 98 s (30 atoms, 42 k-points, 3 steps) to 12 min (36 atoms, 28 k-points, 12 steps) on 16 vCPUs, summing to 19 min.", "r²SCAN single point, 5 runs: from 32 s (18 atoms, 121 k-points, cell with vacuum) to 76 s (36 atoms, 60 k-points, cell with vacuum) on 16 vCPUs, summing to 4.3 min.", "r²SCAN single point, 3 runs (6 atoms): from 40 s (1,815 k-points) to 71 s (1,890 k-points) on 4 vCPUs (AMD EPYC), summing to 2.5 min.", "Together these used 7.4 vCPU-hours.", "These runs were for 4 cuts of its faces together."]}}